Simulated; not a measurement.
{"formula": "CoIrTe4", "space_group": "P2/m", "property": "optical response and colour of a metal", "method": {"name": "r²SCAN+rVV10", "program": "dft", "known_error": "In our tests on 21 metals, its reflectance near 633 nm missed the measured one by 4 percentage points in the median, but by 19 to 28 in copper, TiN and AuAl₂, and in an earlier test by 38 in VN."}, "notes": ["The spectrum is that of independent particles, without local fields or spin–orbit coupling. The free electrons' damping isn't calculated, but taken as 0.1 eV. The transitions between bands are smeared by 0.1 eV, and their lifetimes, which would smooth peaks and dips, are left out.", "A reflectance is a flat surface's at normal incidence, and the colour is that of its mirror reflection in daylight. They and ε are means over polarisations. The film is free-standing and has that mean ε, and the sunlight is AM1.5G. The sphere is far smaller than the wavelength, and a value for a range is a mean over photon energy.", "Local fields would change ε most for light polarised perpendicular to its layers.", "The lowest plasmon is taken as the first energy at which ε₁ rises through zero with an ε₂ under 2, or under 5 if that zero is sharp. The strongest peak of energy loss can lie far higher. Over 8 eV ε₁ often grazes zero, so the plasmon can be many eV wide, and another zero could have counted. Its energy hasn't been tested against measurement."], "structure": {"cell": {"a": 5.494, "b": 3.856, "c": 6.653, "beta": 90.17}, "sites": [["Co", "1a", 0, 0, 0], ["Ir", "1f", 0, 0.5, 0.5], ["Te", "2m", 0.2513, 0, 0.6763], ["Te", "2n", 0.2389, 0.5, 0.1563]], "relaxed_in": "r²SCAN+rVV10", "starting_structure": "a calculated one from the Alexandria database"}, "values": {"unscreened_plasma_energy_of_free_electrons_eV": 4.26, "least_unscreened_plasma_energy_over_polarisations_eV": 3.2, "polarisation_of_plasmon_and_onset": "in the direction in which the crystal conducts best", "lowest_plasmon_eV": 19.41, "interband_onset_eV": null, "reflectance_percent": {"450 nm": 49, "550 nm": 52, "633 nm": 50, "650 nm": 49}, "permittivity_at_633_nm": {"ε1": 3.4, "ε2": 18}, "interband_ε2": {"0.5 eV": 37, "0.75 eV": 25, "1 eV": 24, "1.25 eV": 20, "1.5 eV": 18, "2 eV": 18, "3 eV": 11, "5 eV": 8.0}, "colour_CIELAB": {"L*": 77, "a*": -2, "b*": 2, "C*": 3}, "sunlight_absorbed_by_an_opaque_piece_percent": 45, "daylight_through_a_10_nm_film_percent": 25, "width_of_hyperbolic_range_eV": 0.0, "absorption_of_a_small_sphere_in_water_um2_per_um3": {"400 to 700 nm": 17, "700 to 1350 nm": 6.5}, "mean_interband_ε2_from_800_to_2500_nm": 23}, "ground_state": {"method": "r²SCAN+rVV10", "program": "dft", "energy_above_hull_meV_per_atom": 41, "magnetic_order": "none"}, "notes_on_the_results": {"notes": ["The free electrons' plasma energy is 4.26 eV (4.8 along b, 4.6 nearly perpendicular to the ab plane and 3.2 at 3° from a). The plasmon is given for light polarised in the direction in which the crystal conducts best. That polarisation's ε₁ first rises through zero at 1.67 eV, but with an ε₂ of 16 that is too damped to count as a plasmon. The lowest zero that is sharp, or has little loss, is the plasmon at 19.41 eV.", "For light polarised in the direction in which the crystal conducts best, the ε₂ of the transitions between bands is already over 1 at 0.3 eV, the lowest energy that is looked at, so no onset is given. A clear window, in which it stays under 1 just above the plasmon, is looked for only where the plasmon lies under 5 eV.", "At 633 nm, by axis, ε is −0.13 + 20i along c, 3.3 + 19i along b and 7.0 + 16i along a. Depending on the polarisation, the reflectance runs from 45 to 54%, a contrast of 9 points.", "The absorption of a small sphere of it in water has no strong, clear peak between 0.5 and 5 eV, but rises to 56 μm² per μm³ by 5 eV. The sphere's plasmon needs ε₁ near −3.5 and a small ε₂.", "From 1.95 eV to 5.37 eV, ε₁ is negative for one polarisation and positive for another, and that is the widest of several such stretches. But to count as hyperbolic it has to be larger in size than ε₂ in both, and no such range is 0.05 eV wide. Within that stretch it comes nearest at 3.68 eV, where ε is −2.6 + 8.7i along b and 3.7 + 8.6i at 3° from a."]}, "run_times": {"this_property": ["r²SCAN+rVV10 single point with independent-particle optics (6 atoms, 420 k-points, 210-point k-mesh for the optics, 100 bands, k·p interpolation between the k-points): 79 s on 4 vCPUs (AMD EPYC)."]}}